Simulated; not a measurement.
{"formula": "BaSeS3", "space_group": "P2_1/m", "property": "band gap", "method": {"name": "HSE06, without phonons or spin–orbit coupling, but for the values that name the coupling", "program": "dft", "known_error": "In our tests on 150 semiconductors to which it gave 1 to 4 eV, HSE06 missed the measured gap by 0.3 eV on average, and was up to about 1 eV too narrow in ionic ones."}, "notes": ["Coordinates of k are in the reciprocal axes of the conventional cell."], "caution": "The crystal's structure or ground state is in some doubt; see the notes after the results.", "values": {"band_gap_eV": 2.0, "gap_type": "direct", "valence_top_at": "zone-boundary point k = (0.5, 0, 0)", "conduction_bottom_at": "zone-boundary point k = (0.5, 0, 0)", "least_direct_gap_eV": 2.0, "band_gap_with_spin_orbit_eV": 2.0}, "structure": {"cell": {"a": 5.759, "b": 6.669, "c": 7.301, "beta": 107.8}, "sites": [["Ba", "2e", 0.1851, 0.25, 0.2857], ["Se", "2e", 0.4625, 0.25, 0.8575], ["S", "2e", 0.8368, 0.25, 0.8405], ["S", "4f", 0.3069, 0.5116, 0.6809]], "relaxed_in": "r²SCAN+rVV10", "starting_structure": "a calculated one from the Alexandria database"}, "ground_state": {"method": "r²SCAN+rVV10", "program": "dft", "energy_above_hull_meV_per_atom": 71, "band_gap_eV": 1.3, "magnetic_order": "none"}, "notes_on_the_results": {"notes": ["Spin–orbit coupling doesn't change the gap in r²SCAN on this structure, and so is taken not to change HSE06's.", "The remaining notes are on the crystal's structure and ground state.", "Another structure of this formula, one built by analogy with a form of BaTeS₃, in space group Pnma, lies 36 meV per atom below the crystal."]}, "run_times": {"this_property": ["HSE06 single point with band energies (10 atoms, 60 k-points, bands at 5 k-points): 23 s on 16 vCPUs (AMD EPYC).", "r²SCAN single point, 2 runs (10 atoms): 8 s (36 k-points) and 16 s (150 k-points) on 4 vCPUs (AMD EPYC).", "r²SCAN single point with band energies (10 atoms, 36 k-points, bands at 89 k-points): 8 s on 16 vCPUs (AMD EPYC).", "r²SCAN single point with band energies, 2 runs (10 atoms, 36 k-points): 9 s (bands at 10 k-points) and 10 s (bands at 22 k-points) on 4 vCPUs (AMD EPYC).", "r²SCAN+SOC single point with band energies (10 atoms, 36 k-points, with a search for the band edges over many further k-points): 14 s on 16 vCPUs (AMD EPYC).", "Together these used 15 vCPU-minutes.", "Of these, the runs added for a study of the band edges with spin–orbit coupling (methods run: r²SCAN, r²SCAN+SOC) used 8.7 vCPU-minutes.", "A calculation may also rest on runs that weren't added for it."]}}